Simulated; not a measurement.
{"formula": "Sc2O3", "space_group": "Pnma", "property": "Seebeck coefficient against doping and temperature", "of": {"carriers": "holes"}, "method": {"name": "Boltzmann equation at a constant relaxation time, on HSE06's bands with spin–orbit coupling, as our own script fitted them to its levels and r²SCAN's", "program": "The DFT code and BoltzTraP2 26.3.1", "known_error": "In our only tests with gaps over 1 eV in r²SCAN, on three oxides and TiCoSb, whose gaps reach 2.2 eV, it fell short of all 14 measured coefficients, typically by a third. Our checks add no k-points between the lines that a note describes, so a value can occasionally be off by several times what they show, above all where many bands cross near an edge, as in a supercell."}, "notes": ["Each mass is that of one parabolic band with as many holes and the same conductivity or Seebeck coefficient.", "The values without an axis are for grains of all orientations side by side.", "While one sign of carrier conducts, the coefficient depends on how the relaxation time changes with energy, and not on its length. The second set of values has scattering in proportion to the density of states, which in doped crystals missed measurements by more, nearly always falling short, and sometimes had the wrong sign.", "Doping only moves the Fermi level in the static crystal's bands, which is crude at 10²¹ per cm³. Phonon drag and polarons are left out, and whether the crystal can be so doped or so heated isn't calculated.", "The remaining notes are on the crystal's structure and ground state.", "The gap in r²SCAN is typically 20 to 30% too narrow, by our tests."], "caution": "Some of these results are doubtful; see the notes after them.", "structure": {"cell": {"a": 5.613, "b": 3.049, "c": 12.067}, "sites": [["Sc", "4c", 0.1781, 0.25, 0.1984], ["Sc", "4c", 0.2605, 0.25, 0.951], ["O", "4c", 0.026, 0.25, 0.3948], ["O", "4c", 0.1353, 0.25, 0.7797], ["O", "4c", 0.3647, 0.25, 0.5646]], "relaxed_in": "r²SCAN", "starting_structure": "a calculated one from the Materials Cloud three-dimensional crystals database, as copied in the data set Massive Atomic Diversity"}, "values": {"net_doping_per_cm3": [1e+18, 1e+19, 1e+20, 1e+21], "seebeck_coefficient_microvolt_per_K": {"300 K": [668, 471, 286, 113], "600 K": [750, 551, 354, 158], "900 K": [785, 587, 388, 191]}, "seebeck_coefficient_with_scattering_by_density_of_states_microvolt_per_K": {"300 K": [520, 325, 157, 84], "600 K": [671, 474, 282, 119], "900 K": [732, 534, 337, 151]}, "seebeck_coefficient_by_axis_microvolt_per_K": {"a": {"300 K": [686, 489, 298, 112], "600 K": [747, 548, 350, 148], "900 K": [774, 576, 377, 177]}, "b": {"300 K": [684, 486, 296, 116], "600 K": [765, 567, 369, 176], "900 K": [809, 611, 413, 218]}, "c": {"300 K": [641, 445, 266, 112], "600 K": [741, 543, 346, 154], "900 K": [777, 579, 380, 183]}}, "conductivity_over_relaxation_time_1e18_per_ohm_m_s": {"300 K": [0.02, 0.2, 1.9, 18], "600 K": [0.017, 0.17, 1.7, 15], "900 K": [0.014, 0.14, 1.4, 13]}, "conductivity_over_relaxation_time_by_axis_1e18_per_ohm_m_s": {"a": {"300 K": [0.022, 0.22, 2.2, 22], "600 K": [0.02, 0.2, 2.0, 18], "900 K": [0.016, 0.16, 1.6, 14]}, "b": {"300 K": [0.014, 0.14, 1.4, 14], "600 K": [0.013, 0.13, 1.3, 13], "900 K": [0.012, 0.12, 1.2, 11]}, "c": {"300 K": [0.023, 0.23, 2.2, 18], "600 K": [0.017, 0.17, 1.7, 15], "900 K": [0.014, 0.14, 1.4, 13]}}, "fermi_level_below_the_valence_band_top_eV": {"300 K": [-0.11, -0.05, 0.01, 0.1], "600 K": [-0.31, -0.19, -0.07, 0.07], "900 K": [-0.53, -0.35, -0.17, 0.03]}, "conductivity_mass_in_electron_masses": {"300 K": [1.4, 1.4, 1.5, 1.6], "600 K": [1.7, 1.7, 1.7, 1.8], "900 K": [2.0, 2.0, 2.0, 2.2]}, "seebeck_mass_in_electron_masses": {"300 K": [3.9, 3.9, 4.2, 4.2], "600 K": [3.6, 3.6, 3.6, 3.3], "900 K": [3.2, 3.2, 3.2, 3.0]}, "highest_power_factor_over_relaxation_time_1e10_W_per_m_K2_s": {"300 K": 26, "600 K": 39, "900 K": 46}, "doping_at_that_power_factor_per_cm3": {"300 K": 6e+20, "600 K": 7e+20, "900 K": 1e+21}, "seebeck_coefficient_at_that_power_factor_microvolt_per_K": {"300 K": 156, "600 K": 184, "900 K": 191}, "gap_of_these_bands_eV": 3.97}, "ground_state": {"method": "r²SCAN", "program": "dft", "energy_above_hull_meV_per_atom": 151, "magnetic_order": "none"}, "notes_on_the_results": {"notes": ["The bands are r²SCAN's, corrected by a fit to HSE06's own levels at 42 k-points. Near the edges the fit misses a point that is left out of it by about 4 meV, on average.", "The bands have a gap of 3.97 eV, against a gap of 2.88 eV in r²SCAN with spin–orbit coupling.", "The sums count the calculated bands' states within 1.2 eV of the band edges, with BoltzTraP2's limit on the Fermi function's argument (fd._FD_XMAX) set to 60. For the second set, our script finds the mean squared velocity at each energy in bins of 0.005 meV, on up to eight randomly shifted k-meshes.", "BoltzTraP2 interpolated the bands from 662 k-points that symmetry leaves distinct, and misses further points near the edges by about 1 meV. The crystal's lattice planes lie up to 12.1 Å apart, so each k-point near a band edge was put on a line of 16 across the zone, at right angles to those planes. As a check, the sums were repeated with lines of half as many, and with a Fourier series that is smoother from one line to the next, each time with other random shifts. That changes the given tables of Seebeck coefficients and conductivities by 4% or less, with a coefficient's size taken as at least 86 μV/K and at most 500.", "The highest power factor is sought among the dopings of 10¹⁷ to 10²¹ per cm³ that give the coefficient the carriers' own sign, and leave the Fermi level within 0.5 eV of the gap. At 900 K it is still rising at one of those limits.", "The remaining notes are on the crystal's structure and ground state.", "The crystal lies 151 meV per atom above another structure of this formula, a measured one (COD 4501808) in space group Ia-3."]}, "run_times": {"this_property": ["r²SCAN+SOC single point with band energies, 11 runs (20 atoms, 40 k-points): from 15 s (bands at 7 k-points) to 82 s (bands at 84 k-points) on 16 vCPUs, summing to 5.8 min.", "Gaussian-process model of a hybrid's correction to the bands, 3 runs: 2 s each on 4 vCPUs (AMD EPYC), summing to 6 s.", "HSE06+SOC single point with band energies, 3 runs (20 atoms, 24 k-points, light settings): from 2.3 min to 3.1 min (both of those: bands at 9 k-points) on 16 vCPUs (AMD EPYC), summing to 7.7 min.", "BoltzTraP2, band interpolation and Boltzmann transport, 3 runs (20 atoms, 13 bands): from 37 s (358 irreducible k-points) to 46 s (662 irreducible k-points) on 4 vCPUs (AMD EPYC), summing to 2.1 min.", "Together these used 3.7 vCPU-hours."]}}